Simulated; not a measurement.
{"formula": "Fe2NbTe3", "space_group": "P2_1/m", "property": "electric field gradients and quadrupole couplings", "method": {"name": "r²SCAN+rVV10", "program": "dft", "known_error": "In our tests on 74 crystals, none a known magnet or with a U, 83 quadrupole couplings lay typically 10% from the measured ones, but small ones can be far off, and in four salts with nearly degenerate d orbitals Fe's Mössbauer splittings were mostly 1.6 to 3 times too large."}, "notes": ["The gradients are for atoms at rest. Vzz is the tensor's principal value of largest size. A coupling is the size of eQVzz/h, for the isotope's tabulated quadrupole moment Q (Stone, IAEA, INDC(NDS)-0833, 2021). A site's number counts its element's sites in the structure's order.", "Spin–orbit coupling is left out, which can move the gradients at and beside Te. In our tests it moved some heavy elements' by next to nothing, and Bi's in Bi₂Se₃ by over half.", "The gradients are those of the magnetic state, whose order, uneven filling of the orbitals or slight distortion can give a site a gradient or an asymmetry that the structure's symmetry forbids. Where it makes a site's atoms differ, the largest is given. An NQR line leaves out the hyperfine field of that order, which would split it.", "The remaining notes are on the crystal's structure and ground state.", "r²SCAN+rVV10 can give a metal moments that are too large, or that the real one lacks, and can choose the wrong order.", "r²SCAN puts the magnetic metals Cr, Fe and Co too low in energy beside many of their compounds, so this crystal's energy above the hull may be too high."], "caution": "Some of these results are doubtful; see the notes after them.", "values": {"sites": {"Fe1": {"Vzz_1e21_V_per_m2": 4.79, "asymmetry": 0.06}, "Fe2": {"Vzz_1e21_V_per_m2": -1.17, "asymmetry": 0.97}, "Nb": {"Vzz_1e21_V_per_m2": -6.39, "asymmetry": 0.09, "Vzz_axis": "at 23° to its shortest bond (to Te)", "isotope": "93Nb", "quadrupole_coupling_size_MHz": 49.5, "highest_NQR_line_MHz": 8.24}, "Te1": {"Vzz_1e21_V_per_m2": -13.3, "asymmetry": 0.75}, "Te2": {"Vzz_1e21_V_per_m2": -13.5, "asymmetry": 0.49}, "Te3": {"Vzz_1e21_V_per_m2": -10.6, "asymmetry": 0.66}}}, "structure": {"cell": {"a": 7.885, "b": 3.692, "c": 10.427, "beta": 107.5}, "sites": [["Fe", "2e", 0.0354, 0.25, 0.4404], ["Fe", "2e", 0.5891, 0.25, 0.0853], ["Nb", "2e", 0.2381, 0.25, 0.7101], ["Te", "2e", 0.5982, 0.25, 0.8349], ["Te", "2e", 0.7133, 0.25, 0.49], ["Te", "2e", 0.939, 0.25, 0.1734]], "relaxed_in": "r²SCAN+rVV10", "starting_structure": "a calculated one from the Alexandria database"}, "ground_state": {"method": "r²SCAN+rVV10", "program": "dft", "energy_above_hull_meV_per_atom": 21, "magnetic_order": "ferrimagnetic", "kind_of_order_is_decided_in_this_method": false}, "notes_on_the_results": {"notes": ["By Löwdin's projections, Nb's d orbitals hold 4.43 electrons, and dxy + dx²−y² − (dxz + dyz)/2 − dz² is −0.14, with z along the axis of Vzz. These counts move charge from anions to cations, so they compare only between sites with like neighbours, and to about 0.03 electron. A positive imbalance makes Vzz more positive, but uneven p orbitals, which aren't counted, often outweigh it.", "At Fe1, Fe2, Te1, Te2 and Te3, a coarser mesh of k-points may change the gradient by up to a quarter, or by 0.04 × 10²¹ V/m² where it is small.", "Where the asymmetry is near 1, Vzz's sign and axis say little.", "The remaining notes are on the crystal's structure and ground state.", "The magnetic order is undecided, since the lowest states are too close to rank with confidence."]}, "run_times": {"this_property": ["r²SCAN+rVV10 single point with electric field gradients, 2 runs (12 atoms, spin-polarised): 65 s (320 k-points) and 1.9 min (660 k-points) on 16 vCPUs (AMD EPYC).", "r²SCAN+rVV10 single point (12 atoms, 336 k-points, spin-polarised): 83 s on 16 vCPUs (AMD EPYC).", "Together these used 70 vCPU-minutes."]}}